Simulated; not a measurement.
{"formula": "K3Na(SeO4)2", "space_group": "C2/c", "property": "refractive index and optical absorption", "method": {"name": "r²SCAN by independent particles, moved to HSE06's gap, without excitons, local fields, phonons or spin–orbit coupling", "program": "dft", "known_error": "In our tests on 54 crystals with direct gaps over 1.2 eV, it missed the refractive index measured below the gap by 3% on average, while Abbe numbers were about a quarter too high, and absorption near the edge was often only half the measured."}, "notes": ["The remaining notes are on the crystal's structure and ground state.", "The gap in r²SCAN is typically 20 to 30% too narrow, by our tests."], "structure": {"cell": {"a": 10.098, "b": 5.859, "c": 15.001, "beta": 89.83}, "sites": [["K", "4e", 0, 0.0499, 0.25], ["K", "8f", 0.1714, 0.4793, 0.587], ["Na", "4a", 0, 0, 0], ["Se", "8f", 0.1633, 0.4853, 0.8636], ["O", "8f", 0.0837, 0.2452, 0.8845], ["O", "8f", 0.0853, 0.3046, 0.4158], ["O", "8f", 0.1708, 0.4567, 0.2574], ["O", "8f", 0.1865, 0.0327, 0.0933]], "relaxed_in": "r²SCAN", "starting_structure": "a measured one from the Crystallography Open Database"}, "values": {"refractive_index_at_long_wavelengths": 1.6, "electronic_permittivity": 2.57, "refractive_index_at_589_nm": 1.62, "refractive_index_at_589_nm_by_polarisation": {"along a": 1.61, "along b": 1.61, "along c": 1.63}, "birefringence_at_long_wavelengths": 0.015, "birefringence_at_589_nm": 0.015, "abbe_number": 59, "onset_of_direct_absorption_at_1_per_μm_eV": 6.77, "onset_above_band_gap_eV": 0.81, "onset_of_direct_absorption_at_10_per_μm_eV": 7.09, "direct_absorption_at_589_nm_per_μm": 0, "efficiency_of_an_ideal_solar_cell_0.5_μm_thick_by_direct_absorption_percent": 0.0}, "ground_state": {"method": "r²SCAN", "program": "dft", "energy_above_hull_meV_per_atom": 0, "magnetic_order": "none"}, "notes_on_the_results": {"notes": ["Every transition is moved up by 1.26 eV, which makes the least direct gap 5.96 eV, as in HSE06. That is also its band gap.", "The transition across r²SCAN's least direct gap, at Γ, is forbidden or nearly so: its Kane energy 2|p|²/m is under 0.01 eV. The first transition at that point whose mean Kane energy is 1 eV or more lies 0.85 eV higher.", "Direct absorption that is under 1 per μm, but can still matter in a thick piece, begins at the least direct gap of 5.96 eV.", "Some polarisation reaches 1 per μm at 6.69 eV, and at 6.95 eV all of them do, a spread of 0.26 eV. The first polarisation lies along b and the last at 7° from c, 90° apart.", "Up to 13 eV, the mean ε₂, smoothed by 0.1 eV, has 5 peaks, of which the lowest in energy and the most prominent are 2.4 at 8.7 eV, 2.6 at 9.5 eV, 2.6 at 10.2 eV and 3.6 at 12.2 eV.", "The onsets share the error of HSE06's gap. In our tests on crystals other than halides to which it gave 4 to 6 eV, HSE06 missed 14 measured band gaps by 0.4 eV on average, nearly always too narrow, and 28 edges of absorption by as much, either way."]}, "run_times": {"this_property": ["HSE06 single point with band energies (28 atoms, 12 k-points, bands at 4 k-points): 23 s on 16 vCPUs (AMD EPYC).", "r²SCAN single point with independent-particle optics (28 atoms, 42 k-points, 207 bands, k·p interpolation between the k-points): 1.8 min on 4 vCPUs (AMD EPYC).", "r²SCAN single point with independent-particle optics (28 atoms, 42 k-points, 1 k-point for the optics, 56 empty bands): 16 s on 16 vCPUs (AMD EPYC).", "Together these used 17 vCPU-minutes."]}}